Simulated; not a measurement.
{"formula": "AgHfVO5", "space_group": "C2/c", "property": "relaxed structure and formation energy", "method": {"name": "r²SCAN", "program": "dft", "known_error": "On oxides and halides in our tests, it missed measured formation enthalpies by 0.07 eV per atom and volumes by 1% on average. Its competing phases and elements may have used any of our builds. Put on one zero, their energies agreed within 0.13 meV per atom in nine of ten, but about one magnetic run in fifty ended in another state."}, "notes": ["A learned potential took the relaxation's first steps, and DFT finished it. No distortion of lower symmetry was looked for, except any that an order of spins or orbitals brings, so the crystal may be unstable against one.", "The values with spin–orbit coupling rest on a further run, with no atom moved. All the others leave it out.", "The hull is built from a list of measured and predicted phases of these elements, in the same method. Most of those were relaxed by a learned potential and then loosely by DFT, which in a few left the potential's cell as it was.", "In our tests the cohesive energies of 22 transition metals missed by 0.4 eV per atom on average, and a compound carries its elements' errors in proportion.", "A label such as O1 counts that element's sites, in the structure's order.", "The formation energy is relative to fcc Ag, hcp Hf, bcc V and O₂ molecules.", "Our list of phases has no other structure of this formula, so none was compared.", "r²SCAN puts Cu's and Ag's filled d levels too high, so such a compound's gap is typically 0.8 to 1.5 eV too narrow, and can close."], "structure": {"cell": {"a": 7.378, "b": 8.883, "c": 7.685, "beta": 115.1}, "sites": [["Ag", "4e", 0, 0.3214, 0.25], ["Hf", "4a", 0, 0, 0], ["V", "4e", 0, 0.6659, 0.25], ["O", "4e", 0, 0.0713, 0.25], ["O", "8f", 0.0748, 0.2202, 0.6141], ["O", "8f", 0.1947, 0.4461, 0.8965]], "relaxed_in": "r²SCAN", "before_relaxation": {"source": "a calculated one from the Alexandria database", "space_group": "C2/c", "cell": {"a": 7.771, "b": 8.873, "c": 7.845, "beta": 116.7}, "sites": [["Ag", "4e", 0, 0.3134, 0.25], ["Hf", "4a", 0, 0, 0], ["V", "4e", 0, 0.6562, 0.25], ["O", "4e", 0, 0.0623, 0.25], ["O", "8f", 0.0449, 0.2269, 0.5965], ["O", "8f", 0.2009, 0.4583, 0.8789]]}}, "values": {"formation_energy_eV_per_atom": -2.553, "energy_above_hull_meV_per_atom": 33, "cohesive_energy_eV_per_atom": 6.07, "band_gap_eV": 2.26, "gap_is_direct": false, "least_direct_gap_eV": 2.39, "density_g_per_cm3": 6.08, "volume_Å3_per_atom": 14.25, "magnetic_order": "none", "formation_energy_with_spin_orbit_eV_per_atom": -2.551, "band_gap_with_spin_orbit_eV": 2.22, "least_direct_gap_with_spin_orbit_eV": 2.33, "dimensions_of_bonding": 3, "is_polar": false, "nearest_neighbours_Å": {"V–O": 1.71, "Hf–O": 2.02, "Ag–O": 2.22}, "neighbours": {"Ag": "7 O (1 at 2.22 and 6 at 2.49 to 2.88 Å)", "Hf": "6 O (2 at 2.02, 2 at 2.10 and 2 at 2.12 Å) [HfO₆ octahedron]", "V": "4 O (2 at 1.71 and 2 at 1.72 Å) [VO₄ tetrahedron]", "O1": "2 Hf at 2.02 Å and 1 Ag at 2.22 Å", "O2": "1 V at 1.71 Å, 1 Hf at 2.12 Å (V–O–Hf 135°) and 2 Ag at 2.76 and 2.88 Å", "O3": "1 V at 1.72 Å, 1 Hf at 2.10 Å (V–O–Hf 148°) and 1 Ag at 2.49 Å"}, "shortest_distances_of_other_pairs_Å": {"Ag–V": 3.06, "Ag–Hf": 3.44, "Hf–V": 3.54, "Hf–Hf": 3.84}, "lowest_mixture_of_other_formulas": [{"formula": "HfV2O7", "space_group": "Pa-3", "share_of_atoms": 0.417, "formation_energy_eV_per_atom": -2.916, "structure_is_from": "the Materials Project"}, {"formula": "Ag3VO4", "space_group": "C2/c", "share_of_atoms": 0.333, "formation_energy_eV_per_atom": -1.264, "structure_is_from": "the Materials Project"}, {"formula": "HfO2", "space_group": "P2_1/c", "share_of_atoms": 0.25, "formation_energy_eV_per_atom": -3.802, "structure_is_from": "the Materials Project"}], "energy_above_that_mixture_meV_per_atom": 33}, "notes_on_the_results": {"notes": ["Through its 7 O, Ag shares edges with 2 Ag, 4 Hf and 1 V, and corners with 4 V. Through its 6 O, Hf shares edges with 4 Ag, and corners with 2 Hf (Hf–O–Hf 143°) and 4 V. Through its 4 O, V shares an edge with 1 Ag, and corners with 4 Ag and 4 Hf.", "No moments survive from a start with parallel spins.", "The band gap is indirect, from the zone-boundary point k = (0.5, 0.5, −0.5) to the zone-boundary point k = (0, 1, 0). The least direct gap lies at Γ. Here k is in the reciprocal axes of the conventional cell."]}, "run_times": {"relaxation_and_ground_state": ["The learned potential PET-OMat, first guess at the structure, which DFT may not use (16 atoms): 8 s on 4 vCPUs (AMD EPYC).", "r²SCAN single point, 2 runs (16 atoms): 11 s (30 k-points) and 18 s (45 k-points, spin-polarised) on 4 vCPUs (AMD EPYC).", "r²SCAN single point (16 atoms, 175 k-points): 11 s on 16 vCPUs (AMD EPYC).", "r²SCAN relaxation (16 atoms, 45 k-points, 8 steps): 12 s on 16 vCPUs (AMD EPYC).", "r²SCAN single point with band energies (16 atoms, 45 k-points, bands at 108 k-points): 11 s on 16 vCPUs (AMD EPYC).", "r²SCAN single point with band energies (16 atoms, 45 k-points, bands at 42 k-points): 20 s on 4 vCPUs (AMD EPYC).", "r²SCAN+SOC single point with band energies (16 atoms, 30 k-points, bands at 11 k-points): 14 s on 16 vCPUs (AMD EPYC).", "Together these used 17 vCPU-minutes."]}}